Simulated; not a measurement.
{"formula": "Tl2PbHfS4", "space_group": "C2/c", "property": "refractive index and optical absorption", "method": {"name": "r²SCAN+rVV10 by independent particles, moved to HSE06's gap, without excitons, local fields, phonons or spin–orbit coupling", "program": "dft", "known_error": "In our tests on 54 crystals with direct gaps over 1.2 eV, it missed the refractive index measured below the gap by 3% on average, while Abbe numbers were about a quarter too high, and absorption near the edge was often only half the measured."}, "notes": ["If p, d or f levels of Tl and Pb form a band edge, spin–orbit coupling mixes them, which can shrink the spread between polarisations.", "The onsets share the error of HSE06's gap. In our tests on 56 compounds of Tl, Pb or Bi, HSE06 without spin–orbit coupling missed the measured gap by 0.5 eV on average, and was usually too wide.", "The remaining notes are on the crystal's structure and ground state.", "Without spin–orbit coupling, the gap in r²SCAN+rVV10 of a compound of Pb, Bi or Po can be far wider than the real one, as it is in PbTe and Bi₂Te₃.", "With spin–orbit coupling a gap in r²SCAN+rVV10 is usually too narrow, so it needn't be nearer the real one than the gap without."], "caution": "Some of these results are doubtful; see the notes after them.", "structure": {"cell": {"a": 15.463, "b": 8.229, "c": 6.722, "beta": 109.24}, "sites": [["Tl", "8f", 0.2491, 0.1257, 0.2307], ["Pb", "4e", 0, 0.8769, 0.25], ["Hf", "4e", 0, 0.3791, 0.25], ["S", "8f", 0.0958, 0.3976, 0.0029], ["S", "8f", 0.1068, 0.1639, 0.4635]], "relaxed_in": "r²SCAN+rVV10", "starting_structure": "a measured one from the Crystallography Open Database"}, "values": {"refractive_index_at_long_wavelengths": 2.99, "electronic_permittivity": 8.97, "refractive_index_at_589_nm": 3.4, "refractive_index_at_589_nm_by_polarisation": {"at 38° from c": 3.34, "along b": 3.42, "at 18° from a": 3.44}, "birefringence_at_long_wavelengths": 0.069, "birefringence_at_589_nm": 0.101, "abbe_number": null, "onset_of_direct_absorption_at_1_per_μm_eV": 2.41, "onset_above_band_gap_eV": 1.05, "onset_of_direct_absorption_at_10_per_μm_eV": 2.74, "direct_absorption_at_589_nm_per_μm": 0, "efficiency_of_an_ideal_solar_cell_0.5_μm_thick_by_direct_absorption_percent": 6.9}, "ground_state": {"method": "r²SCAN+rVV10", "program": "dft", "energy_above_hull_meV_per_atom": 0, "magnetic_order": "none"}, "notes_on_the_results": {"notes": ["Every transition is moved up by 0.33 eV, which makes the least direct gap 2.34 eV, as in HSE06. The band gap in HSE06 is 1.36 eV, and without phonons nothing is absorbed between the two.", "The transition across r²SCAN+rVV10's least direct gap, at Γ, is allowed: its Kane energy 2|p|²/m is 1.65 eV, as a mean over polarisations.", "Some polarisation reaches 1 per μm at 2.36 eV, and at 2.60 eV all of them do, a spread of 0.24 eV. The first polarisation lies at 22° from c and the last at 54° from a, 78° apart.", "Up to 9 eV, the mean ε₂, smoothed, has a peak of 17 at 4.2 eV.", "The mean index rises by 0.5304 from 656 to 486 nm, for an Abbe number of 4.5, which doesn't count, since the crystal absorbs at or near those wavelengths.", "Sunlight (AM1.5G) offers 34.3 mA/cm² above the band gap of 1.36 eV, of which a film 500 nm thick on a mirror, with no reflection at its front, absorbs 7.3 by direct transitions. With only the radiative loss of a perfect absorber with that gap, a film's efficiency would be 6.9%. With so indirect a gap a real film also absorbs with a phonon's help, as silicon does, and could be far more efficient.", "Spin–orbit coupling, which is left out, narrows the least direct gap by 0.25 eV, and may move the onsets by as much. The absorption at 589 nm could then be much stronger."]}, "run_times": {"this_property": ["HSE06 single point with band energies (16 atoms, 48 k-points, bands at 4 k-points): 43 s on 32 vCPUs (AMD EPYC).", "r²SCAN+rVV10 single point with independent-particle optics, 2 runs (16 atoms, 48 k-points): 45 s (1 k-point for the optics, 39 empty bands) and 16 min (84 empty bands) on 4 vCPUs (AMD EPYC).", "Together these used 89 vCPU-minutes."]}}